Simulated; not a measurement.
{"formula": "Ba3InAl2O8", "space_group": "C2/m", "property": "band gap", "method": {"name": "HSE06, without phonons or spin–orbit coupling", "program": "dft", "known_error": "We have no test on such magnets, and in our tests on 44 magnetic insulators of 3d metals HSE06 missed the measured gap by 0.7 eV on average."}, "notes": ["The least direct gap is taken within one spin.", "HSE06's band edges were sought on its k-mesh, at points where the ground state's bands lie at or near their edges, and where its own levels pointed to a narrower gap. So a place that symmetry doesn't fix is usually taken from those bands, and is only rough.", "HSE06 with spin–orbit coupling isn't set up here for magnets.", "Spin–orbit coupling, which is left out, may change this gap.", "Coordinates of k are in the reciprocal axes of the conventional cell.", "The remaining notes are on the crystal's structure and ground state.", "r²SCAN can choose the wrong magnetic order, or give one to a crystal that really has none."], "caution": "The crystal's structure or ground state is in some doubt; see the notes after the results.", "structure": {"cell": {"a": 10.044, "b": 5.758, "c": 7.405, "beta": 93.69}, "sites": [["Ba", "2a", 0, 0, 0], ["Ba", "4i", 0.3322, 0, 0.3339], ["In", "2c", 0, 0, 0.5], ["Al", "4i", 0.3415, 0, 0.7649], ["O", "4i", 0.1683, 0, 0.7114], ["O", "4i", 0.3811, 0, 0], ["O", "8j", 0.0915, 0.2537, 0.3353]], "relaxed_in": "r²SCAN", "starting_structure": "a calculated one from the Alexandria database"}, "values": {"band_gap_eV": 2.31, "gap_type": "indirect", "valence_top_at": "Γ", "conduction_bottom_at": "near k = (0.93, 0, −0.26)", "least_direct_gap_eV": 2.42, "least_direct_gap_at": "near k = (0.55, 0.13, −0.22)", "band_gap_with_spin_orbit_eV": null, "sizes_of_the_largest_moments_within_atomic_spheres_μB": {"O": 0.42}}, "ground_state": {"method": "r²SCAN", "program": "dft", "energy_above_hull_meV_per_atom": 70, "band_gap_eV": 1.21, "magnetic_order": "ferromagnetic", "kind_of_order_is_decided_in_this_method": false}, "notes_on_the_results": {"notes": ["Both edges belong to the minority spin.", "The remaining notes are on the crystal's structure and ground state.", "The crystal's relaxation began in space group P-3m1 with 14 atoms in the primitive cell, and didn't keep that symmetry.", "The magnetic order is undecided, since the lowest states are too close to rank with confidence.", "The gap depends on the order: in r²SCAN and on the same k-points, another state, with opposed spins and no net moment, has a gap that is 0.09 eV wider."]}, "run_times": {"this_property": ["HSE06 single point with band energies (14 atoms, 36 k-points, bands at 6 k-points, spin-polarised): 26 s on 16 vCPUs (AMD EPYC)."]}}